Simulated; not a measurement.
{"series": "Capture at the (0/-1) level of Mg_C in diamond, alone and with a neighbouring defect", "what_changes": "the neighbour", "about": "These values are gathered from the members' own records, and the series may have further members that aren't given here. A pair of members is compared in the methods that have both. The methods disagree on it if two put it in opposite orders, each by more than any stated margin, and it's otherwise too close to tell if one is within that margin. Signs are counted likewise. A percentage is null where the mean size is within the margin. Agreement between methods doesn't show that they're right.", "quantities": [{"quantity": "the level above the valence band, in eV", "methods_and_checks": ["DFT, in supercells of 120 to 224 sites, with the screened hybrid HSE06, r²SCAN with 1/ε∞ of exact exchange (DD-r²SCAN), the middle-range hybrid HISS and plain r²SCAN. Each has its own band edges and its own curves, along the line between the two charges' minima. A small v is a vacancy. HSE06's levels passed their lab check, missing 55 measured ones, mostly in Si, Ge and GaN, by 0.13 eV on average (10% of the gap), while HISS's and r²SCAN's failed it. HSE06's differences within a host missed by 0.14 eV, nearly their own mean size, its only three in oxides were about 0.4 eV too shallow, and no gate oxide or silicon nitride was checked."], "members": [{"member": "Mg_C", "note": "Its own record has further notes.", "HSE06": 2.1, "DD-r²SCAN": 2.24, "HISS": 2.38, "r²SCAN": 1.67}, {"member": "Mg_C–v_C", "note": "Its own record has further notes.", "HSE06": 2.38, "DD-r²SCAN": 2.52, "HISS": 2.74, "r²SCAN": 1.86}, {"member": "Mg_C–H_i", "HSE06": 2.03, "r²SCAN": 1.66}, {"member": "Be_C–Mg_C", "HSE06": 2.29, "DD-r²SCAN": 2.42, "HISS": 2.6, "r²SCAN": 1.82}, {"member": "B_C–Mg_C", "HSE06": 2.11, "DD-r²SCAN": 2.24, "HISS": 2.38, "r²SCAN": 1.7}, {"member": "Mg_C–N_C", "HSE06": 2.12, "DD-r²SCAN": 2.26, "HISS": 2.42, "r²SCAN": 1.74}, {"member": "Mg_C–O_C", "note": "Its own record has further notes.", "HSE06": 2.17, "DD-r²SCAN": 2.29, "HISS": 2.43, "r²SCAN": 1.78}, {"member": "Mg_C–Mg_C", "note": "Its own record has further notes. In Mg_C–Mg_C(0), Mg has left its site. In Mg_C–Mg_C(-1), Mg has left its site.", "HSE06": 2.4, "DD-r²SCAN": 2.54, "HISS": 2.72, "r²SCAN": 1.94}, {"member": "Al_C–Mg_C", "note": "Its own record has further notes. In Al_C–Mg_C(0), Mg has left its site. In Al_C–Mg_C(-1), Mg has left its site.", "HSE06": 1.49, "DD-r²SCAN": 1.6, "HISS": 1.68, "r²SCAN": 1.16}, {"member": "Mg_C–Si_C", "note": "Its own record has further notes. In Mg_C–Si_C(0), Mg has left its site. In Mg_C–Si_C(-1), Mg has left its site.", "HSE06": 4.27, "DD-r²SCAN": 4.29, "HISS": 4.66, "r²SCAN": 3.62}, {"member": "Mg_C–S_C", "note": "It's outside the gap in r²SCAN.", "HSE06": 5.25, "DD-r²SCAN": 5.33, "HISS": 5.72, "r²SCAN": 4.57}, {"member": "Ge_C–Mg_C", "note": "Its own record has further notes. In Ge_C–Mg_C(0), Mg has left its site. In Ge_C–Mg_C(-1), Mg has left its site.", "HSE06": 4.54, "DD-r²SCAN": 4.56, "HISS": 4.93, "r²SCAN": 3.89}, {"member": "As_C–Mg_C", "HSE06": 3.23, "DD-r²SCAN": 3.39, "HISS": 3.52, "r²SCAN": 2.8}, {"member": "Mg_C–Sn_C", "note": "Its own record has further notes. In Mg_C–Sn_C(0), Mg has left its site. In Mg_C–Sn_C(-1), Mg has left its site.", "HSE06": 4.78, "DD-r²SCAN": 4.79, "HISS": 5.2, "r²SCAN": 4.09}], "agreement": {"margin": 0.03, "all methods": {"on_each_member's_sign": {"agree": 14, "disagree": 0}, "on_each_pair's_order": {"agree": 85, "disagree": 0, "too_close_to_tell": 6}}, "r²SCAN against HSE06": {"on_each_member's_sign": {"agree": 14, "disagree": 0}, "on_each_pair's_order": {"agree": 86, "disagree": 0, "too_close_to_tell": 5}, "mean_difference": -0.49, "mean_absolute_difference_as_percent_of_the_mean_size": 16.7, "mean_absolute_difference_in_changes_between_members_as_percent_of_their_mean_size": 10.6}, "DD-r²SCAN against HSE06": {"on_each_member's_sign": {"agree": 13, "disagree": 0}, "on_each_pair's_order": {"agree": 73, "disagree": 0, "too_close_to_tell": 5}, "mean_difference": 0.103, "mean_absolute_difference_as_percent_of_the_mean_size": 3.4, "mean_absolute_difference_in_changes_between_members_as_percent_of_their_mean_size": 4.1}, "HISS against HSE06": {"on_each_member's_sign": {"agree": 13, "disagree": 0}, "on_each_pair's_order": {"agree": 73, "disagree": 0, "too_close_to_tell": 5}, "mean_difference": 0.327, "mean_absolute_difference_as_percent_of_the_mean_size": 10.9, "mean_absolute_difference_in_changes_between_members_as_percent_of_their_mean_size": 6.3}}}, {"quantity": "the mean of the two charges' relaxation energies, in eV", "methods_and_checks": ["DFT, in supercells of 120 to 224 sites, with the screened hybrid HSE06, r²SCAN with 1/ε∞ of exact exchange (DD-r²SCAN), the middle-range hybrid HISS and plain r²SCAN. Each has its own band edges and its own curves, along the line between the two charges' minima. A small v is a vacancy. These missed their lab check: 20 in HSE06, mostly in GaN, were too large by 0.17 eV on average (53% of their mean), as an offset and not a factor, though changes within a host were good to 28%."], "members": [{"member": "Mg_C", "note": "Its own record has further notes.", "r²SCAN": 0.05}, {"member": "Mg_C–v_C", "note": "Its own record has further notes.", "DD-r²SCAN": 0.17, "r²SCAN": 0.1}, {"member": "Mg_C–H_i", "r²SCAN": 0.09}, {"member": "Be_C–Mg_C", "note": "r²SCAN's rests on an extended curve.", "HISS": 0.22}, {"member": "B_C–Mg_C", "HSE06": 0.17, "HISS": 0.22, "r²SCAN": 0.11}, {"member": "Mg_C–N_C", "DD-r²SCAN": 0.17, "HISS": 0.2, "r²SCAN": 0.06}, {"member": "Mg_C–O_C", "note": "Its own record has further notes.", "HSE06": 0.2}, {"member": "Mg_C–Mg_C", "note": "Its own record has further notes. In Mg_C–Mg_C(0), Mg has left its site. In Mg_C–Mg_C(-1), Mg has left its site. r²SCAN's rests on an extended curve.", "r²SCAN": 0.11}, {"member": "Al_C–Mg_C", "note": "Its own record has further notes. In Al_C–Mg_C(0), Mg has left its site. In Al_C–Mg_C(-1), Mg has left its site.", "HISS": 0.3, "r²SCAN": 0.08}, {"member": "Mg_C–Si_C", "note": "Its own record has further notes. In Mg_C–Si_C(0), Mg has left its site. In Mg_C–Si_C(-1), Mg has left its site.", "HSE06": 1.37, "DD-r²SCAN": 1.42, "HISS": 1.54, "r²SCAN": 1.25}, {"member": "Mg_C–S_C", "HSE06": 0.35, "DD-r²SCAN": 0.39, "HISS": 0.52, "r²SCAN": 0.22}, {"member": "Ge_C–Mg_C", "note": "Its own record has further notes. In Ge_C–Mg_C(0), Mg has left its site. In Ge_C–Mg_C(-1), Mg has left its site.", "HSE06": 1.04, "DD-r²SCAN": 1.08, "HISS": 1.17, "r²SCAN": 0.95}, {"member": "As_C–Mg_C", "HSE06": 0.34, "DD-r²SCAN": 0.35, "HISS": 0.4, "r²SCAN": 0.3}, {"member": "Mg_C–Sn_C", "note": "Its own record has further notes. In Mg_C–Sn_C(0), Mg has left its site. In Mg_C–Sn_C(-1), Mg has left its site. HSE06's, DD-r²SCAN's and r²SCAN's rest on an extended curve.", "HSE06": 1.49, "DD-r²SCAN": 1.54, "HISS": 1.42, "r²SCAN": 1.31}]}, {"quantity": "the classical barrier to capturing an electron, in eV, where the level is in the gap and the curves give one under 2.5", "methods_and_checks": ["DFT, in supercells of 120 to 224 sites, with the screened hybrid HSE06, r²SCAN with 1/ε∞ of exact exchange (DD-r²SCAN), the middle-range hybrid HISS and plain r²SCAN. Each has its own band edges and its own curves, along the line between the two charges' minima. A small v is a vacancy. These missed their lab check: half of 16 in HSE06 were 0.12 to 2.3 eV where the measured activation energy is under 0.09, so a high one doesn't show that the real capture is slow."], "members": [{"member": "Mg_C", "note": "Its own record has further notes. HSE06's is over 2.5."}, {"member": "Mg_C–v_C", "note": "Its own record has further notes. HSE06's is over 2.5."}, {"member": "Mg_C–H_i", "note": "HSE06's is over 2.5."}, {"member": "Be_C–Mg_C", "note": "HSE06's is over 2.5."}, {"member": "B_C–Mg_C", "note": "HSE06's is over 2.5."}, {"member": "Mg_C–N_C", "note": "HSE06's is over 2.5."}, {"member": "Mg_C–O_C", "note": "Its own record has further notes. HSE06's is over 2.5."}, {"member": "Mg_C–Mg_C", "note": "Its own record has further notes. In Mg_C–Mg_C(0), Mg has left its site. In Mg_C–Mg_C(-1), Mg has left its site. HSE06's is over 2.5."}, {"member": "Al_C–Mg_C", "note": "Its own record has further notes. In Al_C–Mg_C(0), Mg has left its site. In Al_C–Mg_C(-1), Mg has left its site. HSE06's is over 2.5."}, {"member": "Mg_C–Si_C", "note": "Its own record has further notes. In Mg_C–Si_C(0), Mg has left its site. In Mg_C–Si_C(-1), Mg has left its site. HSE06's, DD-r²SCAN's, HISS's and r²SCAN's rest on an extended curve.", "DD-r²SCAN": 0.09}, {"member": "Mg_C–S_C", "HSE06": 0.06, "DD-r²SCAN": 0.0, "HISS": 0.01}, {"member": "Ge_C–Mg_C", "note": "Its own record has further notes. In Ge_C–Mg_C(0), Mg has left its site. In Ge_C–Mg_C(-1), Mg has left its site. HSE06's, DD-r²SCAN's, HISS's and r²SCAN's rest on an extended curve."}, {"member": "As_C–Mg_C", "note": "HSE06's is over 2.5.", "r²SCAN": 1.52}, {"member": "Mg_C–Sn_C", "note": "Its own record has further notes. In Mg_C–Sn_C(0), Mg has left its site. In Mg_C–Sn_C(-1), Mg has left its site. HSE06's, DD-r²SCAN's and r²SCAN's rest on an extended curve."}]}]}